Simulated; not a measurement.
{"material": "amorphous Sc₀.₆Ge₀.₄O₁.₇ on 4H-SiC", "family": "amorphous insulators on GaN and silicon carbide", "design": {"channel": "4H-SiC", "host": "Sc", "guest": "Ge", "share": 0.4, "nitrogen": 0}, "what": "one periodic stack of amorphous Sc₀.₆Ge₀.₄O₁.₇ and 4H-SiC(0001), with two interfaces", "formula": "Sc24C120Ge16H24O80Si120", "method": "Quenched from the melt with the learned potential PET-MAD, and partly relaxed in r²SCAN with the channel's inner planes held. The barriers use this stack's line-up, HSE06 edges for the channel, and dielectric-dependent PBE0 edges for the vibrating glass. The channel is two mirrored halves, whose backs are capped with hydrogen and face each other across a gap.", "check_against_measurements": {"summary": "Barriers for holes were compared with 18 photoemission values from three groups, mostly of simple oxides on GaN. A change of insulator within one group's values was 0.63 eV off, against 1.03 eV for predicting no change, but among the metal oxides alone it was hardly better than predicting no change. Barriers for electrons failed the same check (1.6 eV off, no better than no change), and oxynitrides, the interface's own dipole and the other properties are unchecked.", "properties": {"barrier for holes": {"bar": "missed, with an error in a change of 0.63 eV, where 0.5 was allowed and predicting no change gives 1.03", "least_change_taken_as_resolved": "0.65 eV"}}, "failed": {"barrier for electrons": "an error in a change of 1.63 eV, against a bar of 0.50 and 1.60 for predicting no change"}}, "known_limit": "Against 12 measured cases on GaN and SiC, ten of this method's conduction edges were within about 0.8 eV, as often high as low. MgO's was about 3 eV too low, and that of an oxide of Al and Ti 1.5 eV too high. So a change in the barrier for electrons between insulators was no better than predicting none.", "caveats": ["By our own rule, a cell is partly crystallised if its cations' strongest Bragg peak is over half a perfect crystal's. Glassy ones have 0.15 to 0.4 of it, and some lie between.", "The hybrid's gaps of these glasses can miss those of real films by about 2 eV either way. Silica's is 9.9 eV against a measured 8.9 (Afanas'ev and Stesmans, 2000), and MgO's barriers on GaN are 2.3 eV for holes and 0.1 for electrons, against a measured 1.2 and 2.8 (Supardan and colleagues, 2019)."], "quench_ps": 13.8, "partly_crystallised": false, "strongest_bragg_peak_of_the_cations": 0.327, "barriers_ev": {"electrons": 1.526, "holes": 1.386}, "r2scan_gap_at_one_k_point_ev": 0.012, "largest_force_left_ev_angstrom": 0.082, "structure_from_learned_potential": {"lattice_angstrom": [[9.228, 5.328, 0.0], [-9.228, 5.328, 0.0], [0.0, 0.0, 45.646]], "sites_fractional": [["Si", 0.0015, 0.5012, 0.6015], ["Si", 0.1662, 0.8312, 0.6012], ["Si", 0.0011, 0.0009, 0.6021], ["Si", 0.1648, 0.334, 0.6005], ["Si", 0.3373, 0.6688, 0.6014], ["Si", 0.3322, 0.1653, 0.601], ["Si", 0.4974, 0.4971, 0.6001], ["Si", 0.6717, 0.8359, 0.5993], ["Si", 0.505, 0.9998, 0.6015], ["Si", 0.6677, 0.3353, 0.6014], ["Si", 0.8341, 0.6671, 0.6008], ["Si", 0.8363, 0.1694, 0.5998], ["C", 0.1685, 0.6669, 0.5872], ["C", 0.3348, 0.9987, 0.5879], ["C", 0.1664, 0.1669, 0.587], ["C", 0.333, 0.5001, 0.5867], ["C", 0.503, 0.8343, 0.5863], ["C", 0.4997, 0.3316, 0.5867], ["C", 0.6666, 0.6648, 0.5867], ["C", 0.8376, 0.0022, 0.5862], ["C", 0.6671, 0.1684, 0.5867], ["C", 0.8349, 0.5012, 0.5871], ["C", 0.0005, 0.8339, 0.5871], ["C", 0.0019, 0.3368, 0.5862], ["Si", 0.1669, 0.6666, 0.5458], ["Si", 0.3337, 0.9997, 0.546], ["Si", 0.1662, 0.1665, 0.5457], ["Si", 0.3331, 0.5001, 0.5455], ["Si", 0.5003, 0.8337, 0.5454], ["Si", 0.4998, 0.3327, 0.5455], ["Si", 0.6666, 0.6661, 0.5454], ["Si", 0.8345, 0.0006, 0.5453], ["Si", 0.6663, 0.1669, 0.5456], ["Si", 0.8337, 0.5, 0.5457], ["Si", 1.0, 0.8335, 0.5457], ["Si", 0.0004, 0.3343, 0.5453], ["C", 0.1667, 0.5, 0.5315], ["C", 0.3333, 0.8333, 0.5315], ["C", 0.1667, 1.0, 0.5315], ["C", 0.3333, 0.3333, 0.5315], ["C", 0.5, 0.6667, 0.5315], ["C", 0.5, 0.1667, 0.5315], ["C", 0.6667, 0.5, 0.5315], ["C", 0.8333, 0.8333, 0.5315], ["C", 0.6667, 1.0, 0.5315], ["C", 0.8333, 0.3333, 0.5315], ["C", 0.0, 0.6667, 0.5315], ["C", 0.0, 0.1667, 0.5315], ["Si", 0.1667, 0.5, 0.49], ["Si", 0.3333, 0.8333, 0.49], ["Si", 0.1667, 1.0, 0.49], ["Si", 0.3333, 0.3333, 0.49], ["Si", 0.5, 0.6667, 0.49], ["Si", 0.5, 0.1667, 0.49], ["Si", 0.6667, 0.5, 0.49], ["Si", 0.8333, 0.8333, 0.49], ["Si", 0.6667, 1.0, 0.49], ["Si", 0.8333, 0.3333, 0.49], ["Si", 0.0, 0.6667, 0.49], ["Si", 0.0, 0.1667, 0.49], ["C", 0.1667, 0.6667, 0.4762], ["C", 0.3333, 0.0, 0.4762], ["C", 0.1667, 0.1667, 0.4762], ["C", 0.3333, 0.5, 0.4762], ["C", 0.5, 0.8333, 0.4762], ["C", 0.5, 0.3333, 0.4762], ["C", 0.6667, 0.6667, 0.4762], ["C", 0.8333, 0.0, 0.4762], ["C", 0.6667, 0.1667, 0.4762], ["C", 0.8333, 0.5, 0.4762], ["C", 0.0, 0.8333, 0.4762], ["C", 0.0, 0.3333, 0.4762], ["Si", 0.1667, 0.6667, 0.4349], ["Si", 0.3333, 0.0, 0.4349], ["Si", 0.1667, 0.1667, 0.4349], ["Si", 0.3333, 0.5, 0.4349], ["Si", 0.5, 0.8333, 0.4349], ["Si", 0.5, 0.3333, 0.4349], ["Si", 0.6667, 0.6667, 0.4349], ["Si", 0.8333, 0.0, 0.4349], ["Si", 0.6667, 0.1667, 0.4349], ["Si", 0.8333, 0.5, 0.4349], ["Si", 0.0, 0.8333, 0.4349], ["Si", 0.0, 0.3333, 0.4349], ["C", 1.0, 0.5, 0.4212], ["C", 0.1667, 0.8333, 0.4212], ["C", 0.0, 0.0, 0.4212], ["C", 0.1667, 0.3333, 0.4212], ["C", 0.3333, 0.6667, 0.4212], ["C", 0.3333, 0.1667, 0.4212], ["C", 0.5, 0.5, 0.4212], ["C", 0.6667, 0.8333, 0.4212], ["C", 0.5, 1.0, 0.4212], ["C", 0.6667, 0.3333, 0.4212], ["C", 0.8333, 0.6667, 0.4212], ["C", 0.8333, 0.1667, 0.4212], ["Si", 1.0, 0.5, 0.3797], ["Si", 0.1667, 0.8333, 0.3797], ["Si", 0.0, 0.0, 0.3797], ["Si", 0.1667, 0.3333, 0.3797], ["Si", 0.3333, 0.6667, 0.3797], ["Si", 0.3333, 0.1667, 0.3797], ["Si", 0.5, 0.5, 0.3797], ["Si", 0.6667, 0.8333, 0.3797], ["Si", 0.5, 1.0, 0.3797], ["Si", 0.6667, 0.3333, 0.3797], ["Si", 0.8333, 0.6667, 0.3797], ["Si", 0.8333, 0.1667, 0.3797], ["C", 0.1667, 0.6667, 0.3659], ["C", 0.3333, 0.0, 0.3659], ["C", 0.1667, 0.1667, 0.3659], ["C", 0.3333, 0.5, 0.3659], ["C", 0.5, 0.8333, 0.3659], ["C", 0.5, 0.3333, 0.3659], ["C", 0.6667, 0.6667, 0.3659], ["C", 0.8333, 0.0, 0.3659], ["C", 0.6667, 0.1667, 0.3659], ["C", 0.8333, 0.5, 0.3659], ["C", 0.0, 0.8333, 0.3659], ["C", 0.0, 0.3333, 0.3659], ["H", 0.1667, 0.6667, 0.3425], ["H", 0.3333, 0.0, 0.3425], ["H", 0.1667, 0.1667, 0.3425], ["H", 0.3333, 0.5, 0.3425], ["H", 0.5, 0.8333, 0.3425], ["H", 0.5, 0.3333, 0.3425], ["H", 0.6667, 0.6667, 0.3425], ["H", 0.8333, 0.0, 0.3425], ["H", 0.6667, 0.1667, 0.3425], ["H", 0.8333, 0.5, 0.3425], ["H", 0.0, 0.8333, 0.3425], ["H", 0.0, 0.3333, 0.3425], ["Si", 0.9968, 0.5058, 0.9978], ["Si", 0.1629, 0.8394, 0.9982], ["Si", 0.0013, 0.0068, 0.0005], ["Si", 0.167, 0.3416, 0.0003], ["Si", 0.3347, 0.6764, 0.9987], ["Si", 0.3348, 0.1736, 0.0016], ["Si", 0.4967, 0.5057, 0.0006], ["Si", 0.6676, 0.8369, 0.0002], ["Si", 0.5016, 0.0058, 0.9996], ["Si", 0.6648, 0.3367, 0.9994], ["Si", 0.8258, 0.6682, 0.9991], ["Si", 0.8359, 0.1734, 0.9992], ["C", 0.1656, 0.673, 0.012], ["C", 0.3317, 0.0029, 0.0134], ["C", 0.1673, 0.173, 0.0144], ["C", 0.3324, 0.5078, 0.0139], ["C", 0.5012, 0.8387, 0.0136], ["C", 0.4999, 0.3393, 0.014], ["C", 0.6644, 0.6698, 0.0144], ["C", 0.8338, 0.0042, 0.0136], ["C", 0.6673, 0.1716, 0.0136], ["C", 0.8309, 0.5043, 0.0132], ["C", 0.9959, 0.8354, 0.0128], ["C", 0.0004, 0.341, 0.0137], ["Si", 0.1664, 0.6678, 0.0542], ["Si", 0.3328, 0.9998, 0.0549], ["Si", 0.1666, 0.1678, 0.0554], ["Si", 0.333, 0.5016, 0.0551], ["Si", 0.5001, 0.8341, 0.0549], ["Si", 0.5003, 0.3345, 0.0552], ["Si", 0.6665, 0.6671, 0.0553], ["Si", 0.8334, 0.0007, 0.0549], ["Si", 0.667, 0.1676, 0.0548], ["Si", 0.833, 0.5006, 0.0546], ["Si", 0.9991, 0.8331, 0.0547], ["Si", 0.9999, 0.335, 0.0547], ["C", 0.1667, 0.5, 0.0688], ["C", 0.3333, 0.8333, 0.0688], ["C", 0.1667, 1.0, 0.0688], ["C", 0.3333, 0.3333, 0.0688], ["C", 0.5, 0.6667, 0.0688], ["C", 0.5, 0.1667, 0.0688], ["C", 0.6667, 0.5, 0.0688], ["C", 0.8333, 0.8333, 0.0688], ["C", 0.6667, 1.0, 0.0688], ["C", 0.8333, 0.3333, 0.0688], ["C", 0.0, 0.6667, 0.0688], ["C", 0.0, 0.1667, 0.0688], ["Si", 0.1667, 0.5, 0.1103], ["Si", 0.3333, 0.8333, 0.1103], ["Si", 0.1667, 1.0, 0.1103], ["Si", 0.3333, 0.3333, 0.1103], ["Si", 0.5, 0.6667, 0.1103], ["Si", 0.5, 0.1667, 0.1103], ["Si", 0.6667, 0.5, 0.1103], ["Si", 0.8333, 0.8333, 0.1103], ["Si", 0.6667, 1.0, 0.1103], ["Si", 0.8333, 0.3333, 0.1103], ["Si", 0.0, 0.6667, 0.1103], ["Si", 0.0, 0.1667, 0.1103], ["C", 0.1667, 0.6667, 0.1241], ["C", 0.3333, 0.0, 0.1241], ["C", 0.1667, 0.1667, 0.1241], ["C", 0.3333, 0.5, 0.1241], ["C", 0.5, 0.8333, 0.1241], ["C", 0.5, 0.3333, 0.1241], ["C", 0.6667, 0.6667, 0.1241], ["C", 0.8333, 0.0, 0.1241], ["C", 0.6667, 0.1667, 0.1241], ["C", 0.8333, 0.5, 0.1241], ["C", 0.0, 0.8333, 0.1241], ["C", 0.0, 0.3333, 0.1241], ["Si", 0.1667, 0.6667, 0.1655], ["Si", 0.3333, 0.0, 0.1655], ["Si", 0.1667, 0.1667, 0.1655], ["Si", 0.3333, 0.5, 0.1655], ["Si", 0.5, 0.8333, 0.1655], ["Si", 0.5, 0.3333, 0.1655], ["Si", 0.6667, 0.6667, 0.1655], ["Si", 0.8333, 0.0, 0.1655], ["Si", 0.6667, 0.1667, 0.1655], ["Si", 0.8333, 0.5, 0.1655], ["Si", 0.0, 0.8333, 0.1655], ["Si", 0.0, 0.3333, 0.1655], ["C", 1.0, 0.5, 0.1792], ["C", 0.1667, 0.8333, 0.1792], ["C", 0.0, 0.0, 0.1792], ["C", 0.1667, 0.3333, 0.1792], ["C", 0.3333, 0.6667, 0.1792], ["C", 0.3333, 0.1667, 0.1792], ["C", 0.5, 0.5, 0.1792], ["C", 0.6667, 0.8333, 0.1792], ["C", 0.5, 1.0, 0.1792], ["C", 0.6667, 0.3333, 0.1792], ["C", 0.8333, 0.6667, 0.1792], ["C", 0.8333, 0.1667, 0.1792], ["Si", 1.0, 0.5, 0.2206], ["Si", 0.1667, 0.8333, 0.2206], ["Si", 0.0, 0.0, 0.2206], ["Si", 0.1667, 0.3333, 0.2206], ["Si", 0.3333, 0.6667, 0.2206], ["Si", 0.3333, 0.1667, 0.2206], ["Si", 0.5, 0.5, 0.2206], ["Si", 0.6667, 0.8333, 0.2206], ["Si", 0.5, 1.0, 0.2206], ["Si", 0.6667, 0.3333, 0.2206], ["Si", 0.8333, 0.6667, 0.2206], ["Si", 0.8333, 0.1667, 0.2206], ["C", 0.1667, 0.6667, 0.2345], ["C", 0.3333, 0.0, 0.2345], ["C", 0.1667, 0.1667, 0.2345], ["C", 0.3333, 0.5, 0.2345], ["C", 0.5, 0.8333, 0.2345], ["C", 0.5, 0.3333, 0.2345], ["C", 0.6667, 0.6667, 0.2345], ["C", 0.8333, 0.0, 0.2345], ["C", 0.6667, 0.1667, 0.2345], ["C", 0.8333, 0.5, 0.2345], ["C", 0.0, 0.8333, 0.2345], ["C", 0.0, 0.3333, 0.2345], ["H", 0.1667, 0.6667, 0.2579], ["H", 0.3333, 0.0, 0.2579], ["H", 0.1667, 0.1667, 0.2579], ["H", 0.3333, 0.5, 0.2579], ["H", 0.5, 0.8333, 0.2579], ["H", 0.5, 0.3333, 0.2579], ["H", 0.6667, 0.6667, 0.2579], ["H", 0.8333, 0.0, 0.2579], ["H", 0.6667, 0.1667, 0.2579], ["H", 0.8333, 0.5, 0.2579], ["H", 0.0, 0.8333, 0.2579], ["H", 0.0, 0.3333, 0.2579], ["O", 0.326, 0.4042, 0.7465], ["O", 0.1279, 0.8862, 0.8841], ["O", 0.6562, 0.5283, 0.9157], ["O", 0.3352, 0.5999, 0.7932], ["O", 0.4959, 0.4007, 0.6936], ["O", 0.4151, 0.7386, 0.6996], ["O", 0.7442, 0.3073, 0.9118], ["O", 0.8524, 0.177, 0.9645], ["O", 0.3316, 0.7411, 0.902], ["Sc", 0.1819, 0.7919, 0.9163], ["Ge", 0.9506, 0.7494, 0.8763], ["O", 0.1121, 0.6081, 0.6926], ["Sc", 0.1929, 0.3715, 0.8724], ["O", 0.8344, 0.0835, 0.9092], ["O", 0.2681, 0.4483, 0.6885], ["Ge", 0.0901, 0.6899, 0.7789], ["O", 0.3396, 0.1755, 0.9654], ["Sc", 0.8667, 0.0181, 0.8685], ["Sc", 0.0218, 0.9479, 0.7362], ["O", 0.5054, 0.0077, 0.9641], ["O", 0.9902, 0.719, 0.7444], ["O", 0.9646, 0.6437, 0.9055], ["Ge", 0.73, 0.1563, 0.8947], ["Sc", 0.4574, 0.5663, 0.7125], ["Ge", 0.4408, 0.2174, 0.7063], ["O", 0.3598, 0.4356, 0.9049], ["O", 0.8433, 0.1813, 0.6345], ["O", 0.2677, 0.9088, 0.6983], ["O", 0.1399, 0.1261, 0.9166], ["Sc", 0.5201, 0.1758, 0.9323], ["O", 0.0058, 0.3728, 0.7543], ["Ge", 0.8255, 0.5629, 0.7314], ["O", 0.8641, 0.9611, 0.826], ["O", 0.5601, 0.1763, 0.6912], ["Sc", 0.6579, 0.5272, 0.6647], ["O", 0.4215, 0.3285, 0.7966], ["O", 0.1748, 0.351, 0.9647], ["O", 0.4288, 0.1937, 0.7438], ["Sc", 0.0868, 0.4255, 0.6702], ["O", 0.8966, 0.2801, 0.6892], ["O", 0.5446, 0.7024, 0.9188], ["O", 0.1625, 0.3375, 0.6364], ["Ge", 0.4219, 0.7553, 0.7718], ["O", 0.9, 0.6862, 0.841], ["O", 0.6297, 0.6523, 0.8002], ["Sc", 0.2533, 0.1165, 0.8783], ["O", 0.6794, 0.5942, 0.7391], ["O", 0.1479, 0.1143, 0.7672], ["O", 0.4905, 0.5167, 0.9648], ["Sc", 0.9952, 0.6669, 0.6658], ["O", 0.4894, 0.4802, 0.6359], ["Ge", 0.5046, 0.4324, 0.8864], ["O", 0.3481, 0.3232, 0.8575], ["O", 0.3417, 0.6909, 0.9626], ["Sc", 0.6401, 0.0519, 0.8211], ["O", 0.7654, 0.4022, 0.7499], ["Sc", 0.8246, 0.4902, 0.9344], ["Sc", 0.0781, 0.104, 0.8162], ["Ge", 0.389, 0.7486, 0.8625], ["O", 0.3176, 0.5652, 0.8536], ["O", 0.2607, 0.1582, 0.6933], ["O", 0.2121, 0.878, 0.7885], ["O", 0.5212, 0.9139, 0.7889], ["Sc", 0.5198, 0.8609, 0.9345], ["O", 0.3052, 0.0129, 0.9213], ["Sc", 0.3164, 0.33, 0.6624], ["O", 0.7742, 0.1532, 0.8583], ["O", 0.0066, 0.5107, 0.6376], ["O", 0.8543, 0.8751, 0.7616], ["O", 0.5568, 0.0302, 0.9075], ["Ge", 0.2993, 0.947, 0.8229], ["O", 0.023, 0.0238, 0.9646], ["Ge", 0.8278, 0.1164, 0.7086], ["O", 0.6842, 0.8396, 0.6346], ["Sc", 0.5202, 0.8196, 0.6614], ["O", 0.798, 0.6568, 0.9626], ["O", 0.3173, 0.1604, 0.6367], ["O", 0.5718, 0.8528, 0.8528], ["O", 0.7455, 0.1201, 0.7408], ["O", 0.6354, 0.6922, 0.6824], ["Ge", 0.2655, 0.7536, 0.7094], ["O", 0.3514, 0.6787, 0.6366], ["Ge", 0.8222, 0.281, 0.7625], ["O", 0.2017, 0.0312, 0.8348], ["Ge", 0.688, 0.7207, 0.7653], ["O", 0.9369, 0.0355, 0.7078], ["O", 0.0733, 0.1522, 0.8625], ["Sc", 0.0065, 0.2029, 0.9356], ["O", 0.5857, 0.551, 0.8563], ["Sc", 0.8351, 0.8885, 0.6697], ["O", 0.6696, 0.3422, 0.6373], ["O", 0.1525, 0.8573, 0.9619], ["Ge", 0.3344, 0.2583, 0.7643], ["Ge", 0.6377, 0.6466, 0.9421], ["O", 0.7023, 0.9963, 0.6822], ["O", 0.1647, 0.3197, 0.8121], ["Sc", 0.6916, 0.1817, 0.6603], ["Sc", 0.7428, 0.7377, 0.8378], ["O", 0.7749, 0.2238, 0.7975], ["O", 0.0023, 0.9945, 0.6381], ["O", 0.819, 0.5425, 0.693], ["O", 0.8337, 0.8215, 0.8813], ["O", 0.8316, 0.6632, 0.6372], ["Sc", 0.2878, 0.5153, 0.9336], ["O", 0.2665, 0.7228, 0.7487], ["O", 0.4756, 0.0782, 0.8299], ["O", 0.2701, 0.7951, 0.8444], ["O", 0.1538, 0.8247, 0.6371], ["O", 0.9856, 0.517, 0.9626], ["Sc", 0.1788, 0.4158, 0.7749], ["Sc", 0.4164, 0.4726, 0.8228], ["O", 0.6563, 0.3357, 0.9638], ["O", 0.6651, 0.8231, 0.9644], ["O", 0.5222, 0.9983, 0.6374], ["O", 0.9905, 0.8438, 0.6864], ["Sc", 0.1822, 0.9855, 0.6661], ["Ge", 0.1854, 0.0433, 0.9449], ["O", 0.5398, 0.7268, 0.7481], ["O", 0.4705, 0.2564, 0.8962], ["O", 0.1014, 0.3883, 0.9106]]}, "structure_after_r2scan": {"lattice_angstrom": [[9.228, 5.328, 0.0], [-9.228, 5.328, 0.0], [0.0, 0.0, 45.646]], "sites_fractional": [["Si", 0.0017, 0.4985, 0.6016], ["Si", 0.1658, 0.8282, 0.6013], ["Si", 0.0009, 0.9982, 0.6026], ["Si", 0.1653, 0.3314, 0.6005], ["Si", 0.337, 0.6666, 0.6014], ["Si", 0.3318, 0.162, 0.6011], ["Si", 0.4974, 0.4946, 0.6006], ["Si", 0.6709, 0.8327, 0.5996], ["Si", 0.505, 0.9973, 0.6017], ["Si", 0.6678, 0.3326, 0.6017], ["Si", 0.8339, 0.6644, 0.6012], ["Si", 0.8371, 0.1677, 0.6], ["C", 0.1674, 0.6637, 0.5871], ["C", 0.3339, 0.9953, 0.5879], ["C", 0.1653, 0.1635, 0.587], ["C", 0.3325, 0.4973, 0.5867], ["C", 0.5021, 0.8312, 0.5863], ["C", 0.4987, 0.3283, 0.5868], ["C", 0.6658, 0.6616, 0.5869], ["C", 0.8361, 0.9989, 0.5864], ["C", 0.6663, 0.1654, 0.5867], ["C", 0.834, 0.498, 0.5872], ["C", 0.9993, 0.8307, 0.5872], ["C", 0.0015, 0.3338, 0.5861], ["Si", 0.1672, 0.6665, 0.5458], ["Si", 0.334, 0.9995, 0.5461], ["Si", 0.1664, 0.1662, 0.5458], ["Si", 0.3336, 0.5001, 0.5456], ["Si", 0.5007, 0.8336, 0.5455], ["Si", 0.5002, 0.3326, 0.5457], ["Si", 0.6668, 0.6659, 0.5456], ["Si", 0.8348, 0.0005, 0.5455], ["Si", 0.6668, 0.1669, 0.5457], ["Si", 0.834, 0.5, 0.5458], ["Si", 0.0001, 0.8334, 0.5458], ["Si", 0.0009, 0.3344, 0.5454], ["C", 0.1667, 0.5, 0.5315], ["C", 0.3333, 0.8333, 0.5315], ["C", 0.1667, 1.0, 0.5315], ["C", 0.3333, 0.3333, 0.5315], ["C", 0.5, 0.6667, 0.5315], ["C", 0.5, 0.1667, 0.5315], ["C", 0.6667, 0.5, 0.5315], ["C", 0.8333, 0.8333, 0.5315], ["C", 0.6667, 1.0, 0.5315], ["C", 0.8333, 0.3333, 0.5315], ["C", 0.0, 0.6667, 0.5315], ["C", 0.0, 0.1667, 0.5315], ["Si", 0.1667, 0.5, 0.49], ["Si", 0.3333, 0.8333, 0.49], ["Si", 0.1667, 1.0, 0.49], ["Si", 0.3333, 0.3333, 0.49], ["Si", 0.5, 0.6667, 0.49], ["Si", 0.5, 0.1667, 0.49], ["Si", 0.6667, 0.5, 0.49], ["Si", 0.8333, 0.8333, 0.49], ["Si", 0.6667, 1.0, 0.49], ["Si", 0.8333, 0.3333, 0.49], ["Si", 0.0, 0.6667, 0.49], ["Si", 0.0, 0.1667, 0.49], ["C", 0.1667, 0.6667, 0.4762], ["C", 0.3333, 0.0, 0.4762], ["C", 0.1667, 0.1667, 0.4762], ["C", 0.3333, 0.5, 0.4762], ["C", 0.5, 0.8333, 0.4762], ["C", 0.5, 0.3333, 0.4762], ["C", 0.6667, 0.6667, 0.4762], ["C", 0.8333, 0.0, 0.4762], ["C", 0.6667, 0.1667, 0.4762], ["C", 0.8333, 0.5, 0.4762], ["C", 0.0, 0.8333, 0.4762], ["C", 0.0, 0.3333, 0.4762], ["Si", 0.1667, 0.6667, 0.4349], ["Si", 0.3333, 0.0, 0.4349], ["Si", 0.1667, 0.1667, 0.4349], ["Si", 0.3333, 0.5, 0.4349], ["Si", 0.5, 0.8333, 0.4349], ["Si", 0.5, 0.3333, 0.4349], ["Si", 0.6667, 0.6667, 0.4349], ["Si", 0.8333, 0.0, 0.4349], ["Si", 0.6667, 0.1667, 0.4349], ["Si", 0.8333, 0.5, 0.4349], ["Si", 0.0, 0.8333, 0.4349], ["Si", 0.0, 0.3333, 0.4349], ["C", 1.0, 0.5, 0.4212], ["C", 0.1667, 0.8333, 0.4212], ["C", 0.0, 0.0, 0.4212], ["C", 0.1667, 0.3333, 0.4212], ["C", 0.3333, 0.6667, 0.4212], ["C", 0.3333, 0.1667, 0.4212], ["C", 0.5, 0.5, 0.4212], ["C", 0.6667, 0.8333, 0.4212], ["C", 0.5, 1.0, 0.4212], ["C", 0.6667, 0.3333, 0.4212], ["C", 0.8333, 0.6667, 0.4212], ["C", 0.8333, 0.1667, 0.4212], ["Si", 1.0, 0.5, 0.3797], ["Si", 0.1667, 0.8333, 0.3797], ["Si", 0.0, 0.0, 0.3797], ["Si", 0.1667, 0.3333, 0.3797], ["Si", 0.3333, 0.6667, 0.3797], ["Si", 0.3333, 0.1667, 0.3797], ["Si", 0.5, 0.5, 0.3797], ["Si", 0.6667, 0.8333, 0.3797], ["Si", 0.5, 1.0, 0.3797], ["Si", 0.6667, 0.3333, 0.3797], ["Si", 0.8333, 0.6667, 0.3797], ["Si", 0.8333, 0.1667, 0.3797], ["C", 0.1667, 0.6667, 0.3659], ["C", 0.3333, 0.0, 0.3659], ["C", 0.1667, 0.1667, 0.3659], ["C", 0.3333, 0.5, 0.3659], ["C", 0.5, 0.8333, 0.3659], ["C", 0.5, 0.3333, 0.3659], ["C", 0.6667, 0.6667, 0.3659], ["C", 0.8333, 0.0, 0.3659], ["C", 0.6667, 0.1667, 0.3659], ["C", 0.8333, 0.5, 0.3659], ["C", 0.0, 0.8333, 0.3659], ["C", 0.0, 0.3333, 0.3659], ["H", 0.1667, 0.6667, 0.3425], ["H", 0.3333, 0.0, 0.3425], ["H", 0.1667, 0.1667, 0.3425], ["H", 0.3333, 0.5, 0.3425], ["H", 0.5, 0.8333, 0.3425], ["H", 0.5, 0.3333, 0.3425], ["H", 0.6667, 0.6667, 0.3425], ["H", 0.8333, 0.0, 0.3425], ["H", 0.6667, 0.1667, 0.3425], ["H", 0.8333, 0.5, 0.3425], ["H", 0.0, 0.8333, 0.3425], ["H", 0.0, 0.3333, 0.3425], ["Si", 0.9978, 0.5036, 0.9976], ["Si", 0.1628, 0.8363, 0.9984], ["Si", 0.002, 0.0044, 0.0003], ["Si", 0.168, 0.3387, 0.0002], ["Si", 0.3344, 0.6728, 0.9985], ["Si", 0.3348, 0.1703, 0.001], ["Si", 0.4972, 0.503, 0.0005], ["Si", 0.6679, 0.8347, 0.9999], ["Si", 0.5016, 0.0023, 0.9997], ["Si", 0.6648, 0.3332, 0.9992], ["Si", 0.8263, 0.6657, 0.9988], ["Si", 0.8366, 0.1711, 0.999], ["C", 0.1655, 0.6701, 0.0121], ["C", 0.3315, 0.0001, 0.0134], ["C", 0.1675, 0.1701, 0.0143], ["C", 0.3324, 0.5048, 0.0139], ["C", 0.5005, 0.8352, 0.0136], ["C", 0.4995, 0.3361, 0.0138], ["C", 0.6646, 0.6671, 0.0143], ["C", 0.8338, 0.0013, 0.0135], ["C", 0.6671, 0.1682, 0.0136], ["C", 0.8305, 0.5013, 0.013], ["C", 0.9954, 0.8325, 0.0129], ["C", 0.0005, 0.3382, 0.0136], ["Si", 0.1668, 0.6676, 0.0541], ["Si", 0.3331, 0.9997, 0.0547], ["Si", 0.1671, 0.1677, 0.0552], ["Si", 0.3334, 0.5015, 0.0549], ["Si", 0.5003, 0.8338, 0.0548], ["Si", 0.5004, 0.3342, 0.055], ["Si", 0.6668, 0.667, 0.0551], ["Si", 0.8337, 0.0006, 0.0548], ["Si", 0.6674, 0.1674, 0.0547], ["Si", 0.8332, 0.5004, 0.0544], ["Si", 0.9991, 0.8329, 0.0546], ["Si", 0.0004, 0.3349, 0.0546], ["C", 0.1667, 0.5, 0.0688], ["C", 0.3333, 0.8333, 0.0688], ["C", 0.1667, 1.0, 0.0688], ["C", 0.3333, 0.3333, 0.0688], ["C", 0.5, 0.6667, 0.0688], ["C", 0.5, 0.1667, 0.0688], ["C", 0.6667, 0.5, 0.0688], ["C", 0.8333, 0.8333, 0.0688], ["C", 0.6667, 1.0, 0.0688], ["C", 0.8333, 0.3333, 0.0688], ["C", 0.0, 0.6667, 0.0688], ["C", 0.0, 0.1667, 0.0688], ["Si", 0.1667, 0.5, 0.1103], ["Si", 0.3333, 0.8333, 0.1103], ["Si", 0.1667, 1.0, 0.1103], ["Si", 0.3333, 0.3333, 0.1103], ["Si", 0.5, 0.6667, 0.1103], ["Si", 0.5, 0.1667, 0.1103], ["Si", 0.6667, 0.5, 0.1103], ["Si", 0.8333, 0.8333, 0.1103], ["Si", 0.6667, 1.0, 0.1103], ["Si", 0.8333, 0.3333, 0.1103], ["Si", 0.0, 0.6667, 0.1103], ["Si", 0.0, 0.1667, 0.1103], ["C", 0.1667, 0.6667, 0.1241], ["C", 0.3333, 0.0, 0.1241], ["C", 0.1667, 0.1667, 0.1241], ["C", 0.3333, 0.5, 0.1241], ["C", 0.5, 0.8333, 0.1241], ["C", 0.5, 0.3333, 0.1241], ["C", 0.6667, 0.6667, 0.1241], ["C", 0.8333, 0.0, 0.1241], ["C", 0.6667, 0.1667, 0.1241], ["C", 0.8333, 0.5, 0.1241], ["C", 0.0, 0.8333, 0.1241], ["C", 0.0, 0.3333, 0.1241], ["Si", 0.1667, 0.6667, 0.1655], ["Si", 0.3333, 0.0, 0.1655], ["Si", 0.1667, 0.1667, 0.1655], ["Si", 0.3333, 0.5, 0.1655], ["Si", 0.5, 0.8333, 0.1655], ["Si", 0.5, 0.3333, 0.1655], ["Si", 0.6667, 0.6667, 0.1655], ["Si", 0.8333, 0.0, 0.1655], ["Si", 0.6667, 0.1667, 0.1655], ["Si", 0.8333, 0.5, 0.1655], ["Si", 0.0, 0.8333, 0.1655], ["Si", 0.0, 0.3333, 0.1655], ["C", 1.0, 0.5, 0.1792], ["C", 0.1667, 0.8333, 0.1792], ["C", 0.0, 0.0, 0.1792], ["C", 0.1667, 0.3333, 0.1792], ["C", 0.3333, 0.6667, 0.1792], ["C", 0.3333, 0.1667, 0.1792], ["C", 0.5, 0.5, 0.1792], ["C", 0.6667, 0.8333, 0.1792], ["C", 0.5, 1.0, 0.1792], ["C", 0.6667, 0.3333, 0.1792], ["C", 0.8333, 0.6667, 0.1792], ["C", 0.8333, 0.1667, 0.1792], ["Si", 1.0, 0.5, 0.2206], ["Si", 0.1667, 0.8333, 0.2206], ["Si", 0.0, 0.0, 0.2206], ["Si", 0.1667, 0.3333, 0.2206], ["Si", 0.3333, 0.6667, 0.2206], ["Si", 0.3333, 0.1667, 0.2206], ["Si", 0.5, 0.5, 0.2206], ["Si", 0.6667, 0.8333, 0.2206], ["Si", 0.5, 1.0, 0.2206], ["Si", 0.6667, 0.3333, 0.2206], ["Si", 0.8333, 0.6667, 0.2206], ["Si", 0.8333, 0.1667, 0.2206], ["C", 0.1667, 0.6667, 0.2345], ["C", 0.3333, 0.0, 0.2345], ["C", 0.1667, 0.1667, 0.2345], ["C", 0.3333, 0.5, 0.2345], ["C", 0.5, 0.8333, 0.2345], ["C", 0.5, 0.3333, 0.2345], ["C", 0.6667, 0.6667, 0.2345], ["C", 0.8333, 0.0, 0.2345], ["C", 0.6667, 0.1667, 0.2345], ["C", 0.8333, 0.5, 0.2345], ["C", 0.0, 0.8333, 0.2345], ["C", 0.0, 0.3333, 0.2345], ["H", 0.1667, 0.6667, 0.2579], ["H", 0.3333, 0.0, 0.2579], ["H", 0.1667, 0.1667, 0.2579], ["H", 0.3333, 0.5, 0.2579], ["H", 0.5, 0.8333, 0.2579], ["H", 0.5, 0.3333, 0.2579], ["H", 0.6667, 0.6667, 0.2579], ["H", 0.8333, 0.0, 0.2579], ["H", 0.6667, 0.1667, 0.2579], ["H", 0.8333, 0.5, 0.2579], ["H", 0.0, 0.8333, 0.2579], ["H", 0.0, 0.3333, 0.2579], ["O", 0.322, 0.3835, 0.7465], ["O", 0.1265, 0.8673, 0.8841], ["O", 0.6547, 0.5121, 0.9159], ["O", 0.3307, 0.5781, 0.7932], ["O", 0.4949, 0.3889, 0.6932], ["O", 0.4145, 0.7252, 0.6994], ["O", 0.7445, 0.2928, 0.9117], ["O", 0.8524, 0.1732, 0.9644], ["O", 0.3279, 0.7212, 0.902], ["Sc", 0.1801, 0.775, 0.9167], ["Ge", 0.949, 0.7302, 0.876], ["O", 0.1092, 0.5927, 0.6926], ["Sc", 0.1905, 0.3488, 0.8738], ["O", 0.8391, 0.0732, 0.9096], ["O", 0.265, 0.4358, 0.6886], ["Ge", 0.0865, 0.6648, 0.7777], ["O", 0.3381, 0.1668, 0.9649], ["Sc", 0.8681, 0.9995, 0.8697], ["Sc", 0.0166, 0.9295, 0.736], ["O", 0.5043, 0.9993, 0.9642], ["O", 0.9865, 0.6949, 0.7445], ["O", 0.9647, 0.6257, 0.9052], ["Ge", 0.7307, 0.1409, 0.895], ["Sc", 0.456, 0.5524, 0.7126], ["Ge", 0.4395, 0.2066, 0.7066], ["O", 0.3616, 0.4208, 0.9052], ["O", 0.8444, 0.1792, 0.6346], ["O", 0.2633, 0.89, 0.6973], ["O", 0.1405, 0.1134, 0.916], ["Sc", 0.5203, 0.1617, 0.9325], ["O", 0.9952, 0.3421, 0.7545], ["Ge", 0.8204, 0.5398, 0.7316], ["O", 0.8555, 0.9411, 0.827], ["O", 0.5557, 0.163, 0.6908], ["Sc", 0.6582, 0.5168, 0.6647], ["O", 0.42, 0.3057, 0.7968], ["O", 0.1763, 0.3447, 0.9647], ["O", 0.4295, 0.1795, 0.7438], ["Sc", 0.0833, 0.4117, 0.6701], ["O", 0.8939, 0.2669, 0.6898], ["O", 0.5463, 0.6923, 0.9186], ["O", 0.1628, 0.3309, 0.6362], ["Ge", 0.4182, 0.7337, 0.7721], ["O", 0.8964, 0.6707, 0.8407], ["O", 0.6251, 0.6338, 0.8004], ["Sc", 0.2536, 0.0954, 0.8775], ["O", 0.6763, 0.5735, 0.7394], ["O", 0.1457, 0.0894, 0.7665], ["O", 0.4915, 0.5113, 0.9646], ["Sc", 0.9958, 0.6574, 0.6664], ["O", 0.4884, 0.4753, 0.6362], ["Ge", 0.5028, 0.4126, 0.8864], ["O", 0.3448, 0.3014, 0.858], ["O", 0.3402, 0.6827, 0.9624], ["Sc", 0.6333, 0.0243, 0.8221], ["O", 0.7597, 0.3798, 0.7504], ["Sc", 0.823, 0.4757, 0.9343], ["Sc", 0.0706, 0.0798, 0.8162], ["Ge", 0.3803, 0.7215, 0.8624], ["O", 0.3088, 0.5381, 0.8536], ["O", 0.2599, 0.1469, 0.6935], ["O", 0.2045, 0.8489, 0.7888], ["O", 0.5155, 0.8934, 0.7888], ["Sc", 0.5196, 0.8486, 0.9354], ["O", 0.3046, 0.997, 0.9213], ["Sc", 0.3155, 0.3202, 0.6624], ["O", 0.7685, 0.1276, 0.8588], ["O", 0.0051, 0.5032, 0.6376], ["O", 0.8511, 0.8548, 0.7619], ["O", 0.558, 0.0151, 0.9081], ["Ge", 0.2895, 0.9167, 0.8236], ["O", 0.0248, 0.0191, 0.9645], ["Ge", 0.825, 0.1023, 0.7091], ["O", 0.6803, 0.832, 0.6348], ["Sc", 0.5176, 0.8144, 0.6615], ["O", 0.7987, 0.6505, 0.9623], ["O", 0.3158, 0.1529, 0.6367], ["O", 0.5622, 0.8225, 0.852], ["O", 0.735, 0.0974, 0.7407], ["O", 0.6374, 0.681, 0.6828], ["Ge", 0.2633, 0.7371, 0.7093], ["O", 0.3491, 0.674, 0.6365], ["Ge", 0.8118, 0.2551, 0.7632], ["O", 0.1953, 0.0062, 0.8342], ["Ge", 0.6847, 0.7003, 0.7656], ["O", 0.9331, 0.0208, 0.708], ["O", 0.0724, 0.1317, 0.8616], ["Sc", 0.0087, 0.1925, 0.9365], ["O", 0.5822, 0.529, 0.8562], ["Sc", 0.8313, 0.8753, 0.6699], ["O", 0.6686, 0.336, 0.6375], ["O", 0.1498, 0.8497, 0.9622], ["Ge", 0.3303, 0.2378, 0.7646], ["Ge", 0.6394, 0.6346, 0.9413], ["O", 0.7015, 0.9862, 0.6818], ["O", 0.1639, 0.2954, 0.8106], ["Sc", 0.6924, 0.1753, 0.661], ["Sc", 0.7347, 0.7185, 0.8384], ["O", 0.7648, 0.1979, 0.7982], ["O", 0.0007, 0.988, 0.6384], ["O", 0.8177, 0.5271, 0.693], ["O", 0.8323, 0.8016, 0.8822], ["O", 0.831, 0.6582, 0.6375], ["Sc", 0.2919, 0.5065, 0.9332], ["O", 0.2625, 0.6999, 0.7482], ["O", 0.4652, 0.0444, 0.8322], ["O", 0.2573, 0.7615, 0.844], ["O", 0.1515, 0.8172, 0.637], ["O", 0.9877, 0.5129, 0.9625], ["Sc", 0.1738, 0.3954, 0.7745], ["Sc", 0.411, 0.4474, 0.8227], ["O", 0.6556, 0.3271, 0.9637], ["O", 0.6648, 0.819, 0.9643], ["O", 0.5228, 0.9942, 0.6373], ["O", 0.9892, 0.8326, 0.6867], ["Sc", 0.1807, 0.9757, 0.6664], ["Ge", 0.1857, 0.0316, 0.9445], ["O", 0.5364, 0.7064, 0.7482], ["O", 0.4701, 0.2378, 0.8962], ["O", 0.1034, 0.3755, 0.9111]]}, "definitions": "The barrier for holes is the channel's valence edge less the insulator's, and that for electrons is the insulator's conduction edge less the channel's. By our own rule, the glass's valence edge passes over one filled level for every 20 anions, which in oxides usually puts it 0.2 to 0.7 eV under the highest, and with nitrogen can put it further. Its conduction edge passes over up to as many empty levels that are spread over fewer than ten atoms.", "run_times": ["r²SCAN and HSE06 on the channel's crystal (8 atoms): 8 s on 16 vCPUs (Intel Xeon).", "melt, quench and vibrations of the glass with PET-MAD, 6 runs (108 atoms): 960 to 2,098 s each on 4 vCPUs (AMD EPYC, Intel Xeon).", "r²SCAN relaxation of the glass in the DFT code, 6 runs (108 atoms): 182 to 1,294 s each on 16 vCPUs (Intel Xeon).", "levels of the glass in the DFT code, once with HSE06 and twice with dielectric-dependent PBE0, 6 runs (108 atoms): 480 to 925 s each on 16 vCPUs (Intel Xeon).", "melt and quench of the insulator on the channel with PET-MAD, 10 runs (288 atoms): 1,098 to 3,209 s each on 16 vCPUs (AMD EPYC).", "r²SCAN relaxation of the stack in the DFT code, 10 runs (384 atoms): 217 to 687 s each on 16 vCPUs (Intel Xeon)."]}